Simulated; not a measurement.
{"title": "Selective deposition: binding and first reactions of thiophene on amorphous Si₃N₄ with 4.3 NH₂ and 4.3 NH per nm²", "series": [{"series": "Selective deposition: thiophene on each surface", "what_changes": "the surface"}, {"series": "Selective deposition: each inhibitor on amorphous Si₃N₄ with 4.3 NH₂ and 4.3 NH per nm²", "what_changes": "the inhibitor"}], "method": {"slab": "The slab was cut from a glass that learned NEP potentials quenched from the melt, and that r²SCAN+rVV10 relaxed to zero stress. Its lower part is held, and the cut bonds there are capped with H. The learned PET-MAD-S 1.6 annealed both the glass and the slab's top, and r²SCAN+rVV10 then chose among several forms. For this record DFT relaxed all but the 39 held atoms of the slab's 105 (Si₃₁N₄₆H₂₈), in a periodic cell of 10.73 by 10.87 Å at 87° (1.16 nm²) that is 27.5 Å high.", "dft": "Plane-wave PAW DFT, with a cutoff of 510 eV (around which the plane waves fade out), the Γ point alone, Gaussian smearing of 0.01 eV and a dipole correction. Each gas is one molecule in a box, at the same cutoff. Structures were converged on r²SCAN+rVV10's own forces, to 0.03 eV/Å unless a doubt says otherwise, by our optimiser, in which a learned potential only chooses the next point. Each energy is then a single point with a search for lower electronic states, magnetic ones included. The values in HSE06-D3(BJ), optB88-vdW, rev-vdW-DF2 and ωB97M-V are such single points on r²SCAN+rVV10's structures, and not those methods' own minima or saddles.", "search_for_poses": "Poses of the whole molecule were proposed by the learned potential PET-MAD-S 1.6.0 and another learned potential, from 240 starts and by brief heating. DFT relaxed 6 of the lowest. The bound state is the lowest that stayed whole, of those and of the reactions' own starts, and a lower one may exist.", "search_for_reactions": "None of the sorts of reaction that we search suits this molecule and face, so only its binding was calculated. That doesn't show that it can't react.", "states": "All of these are r²SCAN+rVV10's, unless a key names another method. An atom's number is its place in the cell, and a bonded neighbour is any atom within about 1.3 times the sum of the covalent radii, which at a saddle can be a mere contact. An imaginary wavenumber is from DFT's curvature along a direction that the optimiser's model gave, so its size is a lower limit. A slab's gap and edges are those of the whole thin slab at its k-points, surface states and underside included, so they aren't the material's own. Where a molecule has no bound empty level, its LUMO is a state of its box. The dipole is the whole cell's, and is positive where its positive end is on top. Positions are those of the molecule and the atoms that hold it, with the vacuum along +z."}, "known_errors": ["This method's transition states missed our check against measurements: r²SCAN+rVV10 put 18 of 19, mostly of small molecules on silicon and metals, lower against the gas than experiments do, and was off by 0.38 eV on average (76% of their mean size, or 3.7 decades in a rate at 250 °C), and rev-vdW-DF2 by 0.30 eV (59%). A second check judged r²SCAN+rVV10's mean errors by pass marks that we fixed beforehand. Its measurements are mostly of small molecules, and its desorptions mostly of weakly bound ones, near 200 K. The 55 free-energy barriers to desorption from metals were 22% off, mostly too high, which passes, but is no better than guessing one value for all (rev-vdW-DF2 was 30% off, mostly too low, and misses). Without Au and Ag r²SCAN+rVV10's error is 32%, which would miss. The 31 on bare oxides and graphite were 18% off, which passes (rev-vdW-DF2 was 29% off, and misses). The 20 prefactors of desorption were 1.5 decades off, mostly too high, which only just passes, but is no better than guessing one value for all. The 16 free-energy barriers to a first reaction on metals were 26% off, mostly too low, which misses (rev-vdW-DF2 was 26% off, mostly too low, and misses). The 14 free-energy barriers to a layer's decomposition on metals were 51% off, mostly too high, which misses, and is no better than guessing one value for all (rev-vdW-DF2 was 50% off, and misses). The worst was four times too high, in a perfect layer that left its fragments no free site, and 3 more layers gave no value. The 10 chances that a precursor reacts at a collision were 4.2 decades off, too high in 8, which misses, and is no better than guessing one value for all (rev-vdW-DF2 was 4.0 decades off, too high in 8, and misses). About half of those references are our estimates from the dose that saturates a face, whereas the calculation is for its best site. The 12 chances that H₂ or CH₄ reacts at a collision with a metal were 1.6 decades off, too high in 12, which passes (rev-vdW-DF2 was 1.0 decades off, too high in 10, and passes). The 43 full layers' densities were 27% off, which misses. On metals the outcome was right for 42 of 43 molecules that react on heating, and 18 of 27 that leave whole, which misses. Another 5 of its slowest cases hadn't ended. No rate was checked for a precursor of Mo, Ru or Hf, on a native oxide, or for any precursor on a layer.", "In r²SCAN+rVV10, 39 bound states moved by 0.02 eV on average (1% of the binding), and by 0.2 eV at most. The tops of 34 fastest reactions moved by 0.11 eV (11% of the barrier): four were lower by 0.1 to 0.5 eV, and three were higher, the worst by 0.8 and 1.2 eV. Once a slower reaction's top fell by 0.5 eV, which made it the fastest. Both searches share their potentials and their rules for sites, so they can miss the same path.", "Outside the rates, energies are electronic ones, extrapolated to no smearing, with no zero-point, thermal or entropy terms and no spin–orbit coupling. They hold for this slab and coverage, and the slab's size wasn't varied for this case.", "The face is one ideal slab, without steps, defects or impurities other than any that its description names, and it carries one such molecule in each cell.", "These are calculated steps on ideal slabs, and no forecast of whether or where a film grows, even where the methods agree. A rule that we built on such steps called 22 of 50 published cases of selective deposition rightly (44%), where always saying “no selectivity” gets 25.", "The Si₃N₄ slab isn't in its lowest form. The values here count from the slab as it was prepared, unless they say otherwise."], "doubts": ["This is one patch of 1.2 nm² of one glass, whose sites differ from each other and from other patches'. Its top has tetrahedra that share an edge, which may be unusually reactive."], "binding": {"value": {"quantity": "adsorption energy, which is negative where it binds. With its sign turned it's the barrier to desorption, if none lies in the way of adsorption", "eV": {"r²SCAN+rVV10": -0.55, "HSE06-D3(BJ)": -0.67, "optB88-vdW": -0.62, "rev-vdW-DF2": -0.49, "ωB97M-V": -0.61}, "agreement": "The slab's 5 methods with dispersion agree on the sign, and span 0.18 eV, or 33% of r²SCAN+rVV10's value."}, "relaxed_poses_above_the_lowest_in_r²SCAN+rVV10_eV": "0.00, 0.00, 0.01, 0.08, 0.09, 0.09. These are the relaxations' own energies, before any search for a lower magnetic state.", "held_by": "no bond or hydrogen bond, going by distances", "shortest_distances_Å": {"its H to the face's N": 2.52}, "states": {"the surface alone": {"bonded_neighbours_Å": {"N97": "H98 1.01, H99 1.01, Si63 1.72", "H101": "N100 1.01"}, "bader_charges_e": {"N97": -1.57, "H101": 0.38}, "gap_eV": {"r²SCAN+rVV10": 3.77, "HSE06-D3(BJ)": 4.4}, "band_edges_from_the_vacuum_eV": {"r²SCAN+rVV10": {"highest_filled": -4.53, "lowest_empty": -0.76}, "HSE06-D3(BJ)": {"highest_filled": -5.15, "lowest_empty": -0.75}}, "dipole_e_Å": 0.48}, "the free molecule": {"bonded_neighbours_Å": {"S109": "C108 1.71, C110 1.71", "H113": "C108 1.08"}, "bader_charges_e": {"S109": 0.26, "H113": 0.06}, "homo_lumo_gap_eV": {"r²SCAN+rVV10": 4.88, "HSE06-D3(BJ)": 5.65}}, "the bound molecule": {"bonded_neighbours_Å": {"N97": "H98 1.01, H99 1.01, Si63 1.73", "H101": "N100 1.01", "S109": "C108 1.71, C110 1.71", "H113": "C108 1.08"}, "bader_charges_e": {"N97": -1.56, "H101": 0.39, "S109": 0.22, "H113": 0.13, "sum over the atoms from the gas": -0.01}, "gap_eV": {"r²SCAN+rVV10": 3.5, "HSE06-D3(BJ)": 4.48}, "dipole_e_Å": 0.44}}, "vibrations": {"method": "r²SCAN+rVV10, harmonic, with imaginary wavenumbers written as negative", "moving_atoms": "C4H4S", "zero_point_energy_less_the_reactants_eV": 0.02, "wavenumbers_per_cm": [3237, 3230, 3193, 3170, 1531, 1438, 1383, 1273, 1103, 1095, 1060, 930, 894, 880, 854, 762, 755, 697, 618, 586, 472, 102, 66, 55, 44, 32, 20]}, "positions_Å": "Si63 2.05 15.11 12.39; N97 2.13 15.81 13.96; H98 1.62 16.66 14.12; H99 1.97 15.16 14.73; N100 7.67 18.55 14.04; H101 6.97 17.87 14.31; C106 5.68 18.74 16.96; C107 4.81 18.94 15.86; C108 4.46 17.77 15.24; S109 5.19 16.42 16.01; C110 5.98 17.42 17.16; H111 6.07 19.53 17.59; H112 4.47 19.91 15.52; H113 3.84 17.61 14.37; H114 6.61 16.98 17.92"}, "rates": {"about": "Rates are by transition-state theory, from each named method's energies on r²SCAN+rVV10's structures, with a value for each temperature. The spread is the range of the methods' logarithms. rev-vdW-DF2 and optB88-vdW are close kin, so their agreement shows little. Gases are ideal, with their translation, rigid rotation, symmetry number and spin. Calculated vibrations are r²SCAN+rVV10's harmonic ones, of the whole molecule and of the surface's light atoms that it engages. A small imaginary one counts as real, and any under 50 cm⁻¹ is raised to that. Every site is taken to cover 0.2 nm², to match the calculated one, to ignore its neighbours and to trap each molecule that strikes it while it's empty. Desorption follows from that by detailed balance. “At once” marks a constant over kT/h, about 10¹³ s⁻¹, where this theory fails and no spread is given. Tunnelling, other conformers and a weakly bound molecule's free gliding are left out, so the spread isn't the whole error. These are single steps on an ideal face, and not rates of growth.", "celsius": [150, 250, 350, 450], "gas_pressure_Pa": 10, "log10_collisions_with_a_site_per_second": [4.4, 4.4, 4.4, 4.3], "the_whole_molecule": {"vibrations": "calculated", "entropy_of_adsorption_J_per_mol_K_at_250_C_and_1_bar": -143, "desorption": {"log10_prefactor_per_second_at_250_C": 15.7, "arrhenius_activation_energy_eV_at_250_C": {"r²SCAN+rVV10": 0.44, "rev-vdW-DF2": 0.38, "optB88-vdW": 0.51, "HSE06-D3(BJ)": 0.56, "ωB97M-V": 0.5}, "log10_rate_constant_per_second": {"r²SCAN+rVV10": [10.4, 11.4, 12.1, 12.5], "rev-vdW-DF2": [11.2, 12.0, 12.6, 13.0], "optB88-vdW": [9.6, 10.8, 11.5, 12.1], "HSE06-D3(BJ)": [9.0, 10.3, 11.2, 11.7], "ωB97M-V": [9.7, 10.8, 11.6, 12.1], "spread": [2.2, 1.7, 1.4, 1.3]}}, "log10_share_of_sites_taken_if_it_did_not_react": {"r²SCAN+rVV10": [-5.9, -7.0, -7.7, -8.2], "rev-vdW-DF2": [-6.7, -7.6, -8.2, -8.7], "optB88-vdW": [-5.1, -6.4, -7.2, -7.7], "HSE06-D3(BJ)": [-4.6, -5.9, -6.8, -7.4], "ωB97M-V": [-5.2, -6.4, -7.2, -7.8], "spread": [2.1, 1.7, 1.4, 1.3]}}}, "run_times": ["placing of the adsorbate's starts, by geometry alone: 4 s on 4 vCPUs (AMD EPYC).", "relaxations with a learned potential, and not DFT, 2 runs (114 atoms): 1 to 34 s each on one shared H100.", "anneals by molecular dynamics, and relaxations with a learned potential, and not DFT (114 atoms): 47 s on one shared H100.", "search for poses with the learned potential PET-MAD-S 1.6.0 and D3 (114 atoms): 2,423 s on 16 vCPUs (AMD EPYC).", "r²SCAN+rVV10 relaxation, with the learned potential PET-MAD choosing the steps, 8 runs (105 to 114 atoms): 28 to 95 s each on 16 vCPUs (AMD EPYC, Intel Xeon).", "r²SCAN+rVV10 single point, with a search for lower electronic states, 3 runs (105 to 114 atoms): 36 to 103 s each on 16 vCPUs (AMD EPYC).", "r²SCAN+rVV10 relaxation of a molecule in the DFT code, with the learned potential PET-MAD choosing the steps (9 atoms): 22 s on 8 vCPUs (AMD EPYC).", "r²SCAN+rVV10 single point of a molecule in the DFT code, with a search for lower electronic states (9 atoms): 33 s on 8 vCPUs (AMD EPYC).", "r²SCAN+rVV10 force constants by finite differences in the DFT code (114 atoms): 575 s on 16 vCPUs (AMD EPYC).", "r²SCAN+rVV10 force constants by finite differences in the DFT code (9 atoms): 174 s on 8 vCPUs (AMD EPYC).", "rev-vdW-DF2 single point, with a search for lower electronic states, 2 runs (105 to 114 atoms): 24 to 67 s each on 16 vCPUs (AMD EPYC).", "optB88-vdW single point, with a search for lower electronic states, 2 runs (105 to 114 atoms): 23 to 44 s each on 16 vCPUs (AMD EPYC).", "HSE06-D3(BJ) single point, with a search for lower electronic states, 2 runs (105 to 114 atoms): 13 to 22 s each on one H200.", "ωB97M-V single point, with a search for lower electronic states, 2 runs (105 to 114 atoms): 25 to 26 s each on one H200.", "rev-vdW-DF2 single point of a molecule in the DFT code, with a search for lower electronic states (9 atoms): 17 s on 8 vCPUs (AMD EPYC).", "optB88-vdW single point of a molecule in the DFT code, with a search for lower electronic states (9 atoms): 17 s on 8 vCPUs (AMD EPYC).", "HSE06-D3(BJ) single point of a molecule in the DFT code, with a search for lower electronic states (9 atoms): 34 s on 8 vCPUs (Intel Xeon).", "ωB97M-V single point of a molecule in the DFT code, with a search for lower electronic states (9 atoms): 118 s on 8 vCPUs (Intel Xeon)."]}